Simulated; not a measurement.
{"formula": "SrPd2GaGe", "space_group": "P4/nmm", "property": "relaxed structure and formation energy", "method": {"name": "r²SCAN", "program": "dft", "known_error": "On alloys and other crystals with few anions or none in our tests, it missed measured formation enthalpies by 0.05 eV per atom and volumes by 1.5% on average. Its competing phases and elements may have used any of our builds. Put on one zero, their energies agreed within 0.13 meV per atom in nine of ten, but about one magnetic run in fifty ended in another state."}, "notes": ["A learned potential took the relaxation's first steps, and DFT finished it. No distortion of lower symmetry was looked for, except any that an order of spins or orbitals brings, so the crystal may be unstable against one.", "The hull is built from a list of measured and predicted phases of these elements, in the same method. Most of those were relaxed by a learned potential and then loosely by DFT, which in a few left the potential's cell as it was.", "In our tests the cohesive energies of 22 transition metals missed by 0.4 eV per atom on average, and a compound carries its elements' errors in proportion.", "The states at the Fermi level are averaged over about 0.1 eV.", "A label such as Pd1 counts that element's sites, in the structure's order.", "Our list of phases has no other structure of this formula, so none was compared."], "structure": {"origin_choice": 2, "cell": {"a": 4.369, "c": 10.373}, "sites": [["Sr", "2c", 0.25, 0.25, 0.2476], ["Pd", "2a", 0.75, 0.25, 0], ["Pd", "2c", 0.25, 0.25, 0.631], ["Ga", "2b", 0.75, 0.25, 0.5], ["Ge", "2c", 0.25, 0.25, 0.8768]], "relaxed_in": "r²SCAN", "before_relaxation": {"source": "a calculated one from the Open Quantum Materials Database", "space_group": "P4/nmm", "origin_choice": 2, "cell": {"a": 4.427, "c": 10.397}, "sites": [["Sr", "2c", 0.25, 0.25, 0.2473], ["Pd", "2a", 0.75, 0.25, 0], ["Pd", "2c", 0.25, 0.25, 0.6309], ["Ga", "2b", 0.75, 0.25, 0.5], ["Ge", "2c", 0.25, 0.25, 0.8771]]}}, "values": {"formation_energy_eV_per_atom": -0.744, "energy_above_hull_meV_per_atom": 25, "cohesive_energy_eV_per_atom": 4.09, "band_gap_eV": 0.0, "states_at_fermi_level_per_eV_per_atom": 0.54, "unenhanced_sommerfeld_coefficient_mJ_per_K2_per_mol_of_atoms": 1.27, "density_g_per_cm3": 7.43, "volume_Å3_per_atom": 19.8, "magnetic_order": "none", "dimensions_of_bonding": 3, "is_polar": false, "nearest_neighbours_Å": {"Pd–Ge": 2.53, "Pd–Ga": 2.57, "Sr–Pd": 3.34}, "neighbours": {"Sr": "8 Pd (4 at 3.34 and 4 at 3.37 Å), 4 Ge at 3.35 Å and 4 Ga at 3.41 Å [1 more Ge at 3.85 Å]", "Pd1": "4 Ge at 2.53 Å, 4 Pd at 3.09 Å and 4 Sr at 3.37 Å", "Pd2": "1 Ge at 2.55 Å, 4 Ga at 2.57 Å and 4 Sr at 3.34 Å", "Ga": "4 Pd at 2.57 Å, 4 Ga at 3.09 Å and 4 Sr at 3.41 Å [distorted cuboctahedron]", "Ge": "5 Pd (4 at 2.53 and 1 at 2.55 Å) and 4 Sr at 3.35 Å [1 more Sr at 3.85 Å]"}, "lowest_mixture_of_other_formulas": [{"formula": "SrPd3Ga2", "space_group": "P6/mmm", "share_of_atoms": 0.48, "formation_energy_eV_per_atom": -0.812, "structure_is_from": "OQMD"}, {"formula": "Sr2PdGe3", "space_group": "Fmmm", "share_of_atoms": 0.24, "formation_energy_eV_per_atom": -0.753, "structure_is_from": "Alexandria"}, {"formula": "SrPd2Ge2", "space_group": "I4/mmm", "share_of_atoms": 0.2, "formation_energy_eV_per_atom": -0.731, "structure_is_from": "the Materials Project"}, {"formula": "PdGa", "space_group": "P2_13", "share_of_atoms": 0.08, "formation_energy_eV_per_atom": -0.656, "structure_is_from": "the Materials Project"}], "energy_above_that_mixture_meV_per_atom": 25}, "notes_on_the_results": {"notes": ["The formation energy is relative to fcc Sr (ferromagnetic in r²SCAN, unlike the real metal; the moments lower that metal by about 8 meV per Sr atom), fcc Pd (ferromagnetic in r²SCAN, unlike the real metal; the moments lower that metal by about 10 meV per Pd atom), α-Ga and diamond Ge.", "No lower state came from starting with parallel or opposed spins."]}, "run_times": {"relaxation_and_ground_state": ["The learned potential PET-MAD, first guess at the structure, which DFT may not use (10 atoms): 12 s on 4 vCPUs (AMD EPYC).", "r²SCAN single point, 10 runs (10 atoms): from 9 s (196 k-points, light settings) to 33 s (192 k-points, spin-polarised, light settings) on 4 vCPUs (AMD EPYC), summing to 2.7 min.", "r²SCAN single point, 3 runs (20 atoms, spin-polarised, light settings): from 7 s (98 k-points) to 18 s (96 k-points) on 16 vCPUs (AMD EPYC), summing to 42 s.", "r²SCAN relaxation, 2 runs (10 atoms, 6 steps): 9 s (196 k-points) and 16 s (432 k-points) on 16 vCPUs (AMD EPYC).", "r²SCAN single point with band energies (10 atoms, 256 k-points, bands at 115 k-points): 11 s on 16 vCPUs (AMD EPYC).", "Together these used 32 vCPU-minutes."]}}